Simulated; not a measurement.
{"formula": "InGaSn", "space_group": "I4mm", "property": "band gap", "method": {"name": "HSE06, without phonons or spin–orbit coupling", "program": "dft", "known_error": "In our tests HSE06 closed several narrow gaps, of up to 0.3 eV, and an optical one of 0.75 eV. A zero can also be false where the real crystal has a lower symmetry."}, "notes": ["The remaining notes are on the crystal's structure and ground state.", "r²SCAN puts grey tin, the reference for Sn, about 0.1 eV per atom too far below white tin, the metal (against the real difference in Mehl et al., arXiv:2010.07168). So a metal's formation energy can be about 0.1 eV too high for each Sn atom, as our fit to measured intermetallics also finds, with a wide scatter. That changes its energy above the hull only where elemental Sn is a competing phase."], "values": {"band_gap_eV": 0.0, "band_gap_with_spin_orbit_eV": null}, "structure": {"cell": {"a": 3.391, "c": 12.493}, "sites": [["In", "2a", 0, 0, 0], ["Ga", "2a", 0, 0, 0.3436], ["Sn", "2a", 0, 0, 0.6903]], "relaxed_in": "r²SCAN", "starting_structure": "a calculated one from the Alexandria database"}, "ground_state": {"method": "r²SCAN", "program": "dft", "energy_above_hull_meV_per_atom": 143, "band_gap_eV": 0.0, "band_gap_with_spin_orbit_eV": 0.0, "magnetic_order": "none"}, "notes_on_the_results": {"notes": ["HSE06 with spin–orbit coupling wasn't run, since so plain a metal would have no gap with it either."]}, "run_times": {"this_property": ["HSE06 single point with band energies (3 atoms, 243 k-points, bands at 6 k-points): 15 s on 16 vCPUs (AMD EPYC)."]}}